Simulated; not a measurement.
{"formula": "Ba2V3O9", "space_group": "P2_1", "property": "surface energy and band edges", "of": {"face": "(0 0 1)", "termination": "O, with BaO at 0.36 Å beneath it as cut"}, "method": {"name": "r²SCAN on a slab, with HSE06 for the band edges that are marked so", "program": "dft", "known_error": "Magnets with a gap are untested, and on ten faces of other crystals ionisation energies were on average 0.8 eV too low in r²SCAN and 0.4 eV off in HSE06, and up to 1.7 and 1.1 too low."}, "notes": ["The slab was started in the crystal's magnetic order, and no other was tried at the face.", "The band edges are the crystal's own, and leave out the face's states in the gap.", "The moments are sizes, for each element's outermost atoms, however deep those lie. Each is within a sphere whose radius is about 0.4 of its atom's shortest bond, so a change in that bond at the face changes the value by that alone.", "The cut breaks 16.3 Ba–O (2.67 to 2.92 Å) bonds per nm², for the two new faces together.", "The slab's atoms weren't shaken in DFT, so any distortion that orders the orbitals at the face may have been missed. In our tests with a U on six faces whose ions have a choice of orbitals, shaking lowered two surface energies, by 12 and 23%.", "The slab is bare and stoichiometric. A learned potential (PET-OMat) chose its cut and starting positions, from which r²SCAN relaxed it, with its middle held. A reconstruction may have been missed.", "The remaining notes are on the crystal's structure and ground state.", "r²SCAN can choose the wrong magnetic order, or give one to a crystal that really has none."], "caution": "Some of these results are doubtful; see the notes after them.", "structure": {"cell": {"a": 8.336, "b": 5.882, "c": 9.364, "beta": 114.54}, "sites": [["Ba", "2a", 0.2044, 0, 0.09], ["Ba", "2a", 0.2037, 0.5317, 0.7324], ["V", "2a", 0.0839, 0.5011, 0.309], ["V", "2a", 0.4861, 0.506, 0.1837], ["V", "2a", 0.4761, 0.2271, 0.4905], ["O", "2a", 0.0096, 0.7383, 0.2005], ["O", "2a", 0.0182, 0.2818, 0.181], ["O", "2a", 0.0163, 0.964, 0.5717], ["O", "2a", 0.2771, 0.5125, 0.0493], ["O", "2a", 0.3231, 0.5055, 0.4254], ["O", "2a", 0.3375, 0.0123, 0.4247], ["O", "2a", 0.3786, 0.9901, 0.9065], ["O", "2a", 0.4822, 0.7599, 0.7014], ["O", "2a", 0.4743, 0.2539, 0.7015]], "relaxed_in": "r²SCAN", "starting_structure": "a measured one from the Crystallography Open Database", "slab": {"atoms": 84, "thickness_A": 25.6, "surface_cell": {"a": 5.88, "b": 8.34, "gamma": 90.0}}}, "values": {"surface_energy_J_per_m2": 0.57, "ionisation_energy_eV": 4.7, "electron_affinity_eV": 3.53, "ionisation_energy_hse06_eV": 6.22, "electron_affinity_hse06_eV": 2.93, "gap_at_face_eV": 1.06, "empty_surface_states_below_conduction_bottom_eV": 0.1, "tensile_surface_stress_averaged_over_directions_N_per_m": 0.7, "outer_atoms_move_out_from_slab_middle_A": {"O": 0.04}, "moment_within_spheres_of_topmost_atoms_μB": {"V": 0.0}, "their_moment_within_spheres_in_the_crystal_μB": {"V": 0.0}}, "ground_state": {"method": "r²SCAN", "program": "dft", "energy_above_hull_meV_per_atom": 3, "magnetic_order": "antiferromagnetic"}, "notes_on_the_results": {"notes": ["In r²SCAN+U (U = 1 eV on V) the crystal has a gap of 1.69 eV. Here it's relaxed and cut without the U, since our slabs can't be started from the orbitals that it fills with one. The slab's d or f electrons may still have settled in other orbitals than the crystal's, which isn't checked directly.", "The remaining notes are on the crystal's structure and ground state.", "Without a U, the gap in r²SCAN of a compound with moments on an open d shell can be several times too narrow."]}, "run_times": {"this_property": ["The learned potential PET-OMat, first guess at the structure, which DFT may not use (28 atoms): 13 s on 4 vCPUs (AMD EPYC).", "The learned potential PET-OMat, screening and relaxations of candidate slabs, 4 runs: from 4.0 min (at most 96 atoms, 1 face) to 14 min (at most 96 atoms, 12 faces) on 16 vCPUs (AMD EPYC), summing to 33 min.", "r²SCAN relaxation in a fixed cell, 6 runs (spin-polarised, cell with vacuum): from 9.2 min (56 atoms, 6 k-points, 10 steps) to 29 min (84 atoms, 12 k-points, 5 steps) on 16 vCPUs, summing to 98 min.", "r²SCAN single point, 13 runs (spin-polarised): from 47 s (28 atoms, 48 k-points) to 15 min (84 atoms, 15 k-points, cell with vacuum) on 16 vCPUs, summing to 52 min.", "r²SCAN single point with band energies, 4 runs (spin-polarised): from 36 s (28 atoms, 24 k-points, bands at 1 k-point) to 47 min (84 atoms, 12 k-points, bands at 29 k-points, cell with vacuum) on 16 vCPUs (Intel Xeon), summing to 1.8 h.", "HSE06 single point with band energies (28 atoms, 24 k-points, bands at 3 k-points, spin-polarised): 16 min on 16 vCPUs (AMD EPYC).", "HSE06 single point, 3 runs (56 atoms, 6 k-points, spin-polarised, cell with vacuum): 51 min to 1.8 h each on 16 vCPUs (AMD EPYC), summing to 3.5 h.", "Together these used 138 vCPU-hours.", "These runs were for 3 cuts of its faces together."]}}